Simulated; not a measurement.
{"formula": "Tl2MoO4", "space_group": "C2", "property": "electric field gradients and quadrupole couplings", "method": {"name": "r²SCAN", "program": "dft", "known_error": "In our tests on 74 crystals, 83 quadrupole couplings of various elements lay typically 10% from the measured ones, and within 25% four times in five, though small ones can be far off."}, "notes": ["The gradients are for atoms at rest. Vzz is the tensor's principal value of largest size. A coupling is the size of eQVzz/h, for the isotope's tabulated quadrupole moment Q (Stone, IAEA, INDC(NDS)-0833, 2021). A site's number counts its element's sites in the structure's order.", "Spin–orbit coupling is left out, which can move the gradients at and beside Tl. In our tests it moved some heavy elements' by next to nothing, and Bi's in Bi₂Se₃ by over half.", "We haven't compared a gradient at Tl1, Tl2 and Tl3 with measurement, so the known error doesn't cover it.", "The remaining notes are on the crystal's structure and ground state.", "In a wide-gap oxide of Ti, V, Nb, Ta, Mo or W, the gap in r²SCAN is typically 0 to 15% below the measured edge of absorption, by our tests.", "With spin–orbit coupling a gap in r²SCAN is usually too narrow, so it needn't be nearer the real one than the gap without."], "caution": "Some of these results are doubtful; see the notes after them.", "structure": {"cell": {"a": 10.454, "b": 6.498, "c": 8.046, "beta": 91.41}, "sites": [["Tl", "2a", 0, 0, 0], ["Tl", "2b", 0, 0.0422, 0.5], ["Tl", "4c", 0.164, 0.4974, 0.8183], ["Mo", "4c", 0.1609, 0.5194, 0.3075], ["O", "4c", 0.0506, 0.726, 0.3024], ["O", "4c", 0.0841, 0.3152, 0.1973], ["O", "4c", 0.1981, 0.437, 0.5125], ["O", "4c", 0.1973, 0.0928, 0.7943]], "relaxed_in": "r²SCAN", "starting_structure": "a measured one from the Crystallography Open Database"}, "values": {"sites": {"Tl1": {"Vzz_1e21_V_per_m2": 5.93, "asymmetry": 0.95}, "Tl2": {"Vzz_1e21_V_per_m2": 9.21, "asymmetry": 0.58}, "Tl3": {"Vzz_1e21_V_per_m2": -10.5, "asymmetry": 0.8}, "Mo": {"Vzz_1e21_V_per_m2": 3.75, "asymmetry": 0.5, "isotope": "95Mo", "quadrupole_coupling_size_MHz": 2.0, "highest_NQR_line_MHz": 0.573}, "O1": {"Vzz_1e21_V_per_m2": 1.24, "asymmetry": 0.77, "Vzz_axis": "towards a neighbouring Mo", "isotope": "17O", "quadrupole_coupling_size_MHz": 0.77, "highest_NQR_line_MHz": 0.212}, "O2": {"Vzz_1e21_V_per_m2": 1.7, "asymmetry": 0.79, "Vzz_axis": "towards a neighbouring Mo", "isotope": "17O", "quadrupole_coupling_size_MHz": 1.05, "highest_NQR_line_MHz": 0.289}, "O3": {"Vzz_1e21_V_per_m2": 2.02, "asymmetry": 0.16, "Vzz_axis": "at 16° to its shortest bond (to Mo)", "isotope": "17O", "quadrupole_coupling_size_MHz": 1.25, "highest_NQR_line_MHz": 0.374}, "O4": {"Vzz_1e21_V_per_m2": 1.61, "asymmetry": 0.9, "Vzz_axis": "towards a neighbouring Mo", "isotope": "17O", "quadrupole_coupling_size_MHz": 0.998, "highest_NQR_line_MHz": 0.268}}}, "ground_state": {"method": "r²SCAN", "program": "dft", "energy_above_hull_meV_per_atom": 0, "magnetic_order": "none"}, "notes_on_the_results": {"notes": ["By Löwdin's projections, O2's p orbital along the axis of Vzz holds 1.54 electrons, and the two across it 1.63 each on average; O3's p orbital along the axis of Vzz holds 1.53 electrons, and the two across it 1.64 each on average; O4's p orbital along the axis of Vzz holds 1.54 electrons, and the two across it 1.63 each on average. These counts move charge from anions to cations, so they compare only between sites with like neighbours, and to about 0.03 electron. In our tests an imbalance of under 0.2 electron followed the gradient poorly.", "Where the asymmetry is near 1, Vzz's sign and axis say little."]}, "run_times": {"this_property": ["r²SCAN single point with electric field gradients (14 atoms, 144 k-points): 32 s on 4 vCPUs (AMD EPYC).", "r²SCAN single point (14 atoms, 144 k-points): 34 s on 4 vCPUs (AMD EPYC).", "Together these used 4.4 vCPU-minutes."]}}